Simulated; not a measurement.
{"formula": "Sr4AuBi2Sb2", "space_group": "C2/m", "property": "optical response and colour of a metal", "method": {"name": "r²SCAN+rVV10", "program": "dft", "known_error": "In our tests on 21 metals, its reflectance near 633 nm missed the measured one by 4 percentage points in the median, but by 19 to 28 in copper, TiN and AuAl₂, and in an earlier test by 38 in VN."}, "notes": ["The spectrum is that of independent particles, without local fields or spin–orbit coupling. The free electrons' damping isn't calculated, but taken as 0.1 eV. The transitions between bands are smeared by 0.1 eV, and their lifetimes, which would smooth peaks and dips, are left out.", "A reflectance is a flat surface's at normal incidence, and the colour is that of its mirror reflection in daylight. They and ε are means over polarisations. The film is free-standing and has that mean ε, and the sunlight is AM1.5G. The sphere is far smaller than the wavelength, and a value for a range is a mean over photon energy.", "The lowest plasmon is taken as the first energy at which ε₁ rises through zero with an ε₂ under 2, or under 5 if that zero is sharp. The strongest peak of energy loss can lie far higher. Over 8 eV ε₁ often grazes zero, so the plasmon can be many eV wide, and another zero could have counted. Its energy hasn't been tested against measurement."], "caution": "Some of these results are doubtful; see the notes after them.", "structure": {"cell": {"a": 13.44, "b": 8.919, "c": 5.235, "beta": 92.76}, "sites": [["Sr", "8j", 0.1328, 0.2441, 0.7429], ["Au", "2a", 0, 0, 0], ["Bi", "4i", 0.437, 0, 0.746], ["Sb", "4i", 0.1766, 0, 0.256]], "relaxed_in": "r²SCAN+rVV10", "starting_structure": "a calculated one from the Alexandria database"}, "values": {"unscreened_plasma_energy_of_free_electrons_eV": 1.85, "least_unscreened_plasma_energy_over_polarisations_eV": 0.37, "polarisation_of_plasmon_and_onset": "in the direction in which the crystal conducts best", "lowest_plasmon_eV": 10.98, "interband_onset_eV": 0.53, "reflectance_percent": {"450 nm": 48, "550 nm": 46, "633 nm": 44, "650 nm": 43}, "permittivity_at_633_nm": {"ε1": 14, "ε2": 14}, "interband_ε2": {"0.5 eV": 0.32, "0.75 eV": 2.5, "1 eV": 3.5, "1.25 eV": 4.3, "1.5 eV": 6.7, "2 eV": 14, "3 eV": 13, "5 eV": 5.7}, "colour_CIELAB": {"L*": 73, "a*": -2, "b*": -2, "C*": 3}, "sunlight_absorbed_by_an_opaque_piece_percent": 59, "daylight_through_a_10_nm_film_percent": 26, "width_of_hyperbolic_range_eV": 0.32, "absorption_of_a_small_sphere_in_water_um2_per_um3": {"400 to 700 nm": 12, "700 to 1350 nm": 2.3}, "mean_interband_ε2_from_800_to_2500_nm": 3.6}, "ground_state": {"method": "r²SCAN+rVV10", "program": "dft", "energy_above_hull_meV_per_atom": 114, "magnetic_order": "none"}, "notes_on_the_results": {"notes": ["The free electrons' plasma energy is 1.85 eV (3.1 along c, 0.8 along a and 0.4 along b). The plasmon is given for light polarised in the direction in which the crystal conducts best. That polarisation's ε₁ first rises through zero at 0.72 eV, but with an ε₂ of 5.9 that is too damped to count as a plasmon. The lowest zero that is sharp, or has little loss, is the plasmon at 10.98 eV.", "Up to 8 eV, the mean ε₂ of the transitions between bands has a local peak of 18 at 2.4 eV. For light polarised in the direction in which the crystal conducts best, the ε₂ of the transitions between bands first reaches 1 at 0.53 eV. A clear window, in which it stays under 1 just above the plasmon, is looked for only where the plasmon lies under 5 eV.", "At 633 nm, by axis, ε is 9.2 + 21i at 22° from c, 13 + 4.3i along b and 18 + 16i at 25° from a. Depending on the polarisation, the reflectance runs from 34 to 50%, a contrast of 16 points.", "The absorption of a small sphere of it in water has no strong, clear peak between 0.5 and 5 eV, but rises to 84 μm² per μm³ by 5 eV. The sphere's plasmon needs ε₁ near −3.5 and a small ε₂.", "From 0.3 eV, the lowest energy that is looked at, to 0.62 eV the crystal is hyperbolic: ε₁ is negative for one polarisation and positive for another, and in both larger in size than ε₂. The loss matters least at 0.40 eV, where ε is −40 + 14i along c and 11 + 0.20i along b. Its upper end is set by the negative ε₁, and just beyond it ε is −5.6 + 5.7i at 6° from c.", "Its free electrons move almost only along one direction. Such a metal often opens a gap by a Peierls distortion, which needs a larger cell or less symmetry than the relaxation allows.", "The remaining notes are on the crystal's structure and ground state.", "Spin–orbit coupling takes the ground state's density of states at the Fermi level from 0.09 to 0.11 per eV per atom."]}, "run_times": {"this_property": ["r²SCAN+rVV10 single point with independent-particle optics (9 atoms, 224 k-points, 112-point k-mesh for the optics, 164 bands, k·p interpolation between the k-points): 43 s on 16 vCPUs (AMD EPYC)."]}}